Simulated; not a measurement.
{"formula": "MoCr2Si", "space_group": "Ama2", "property": "magnetic moments under pressure", "method": {"name": "r²SCAN, from cells of slightly less and more volume with the shape and atoms relaxed, at 0 K", "program": "dft", "known_error": "In our tests of r²SCAN on three strongly magnetic metals, the net moment's fall with pressure was within 12% of the measured one in two of them, but three times too small in YFe₂, and in 29 crystals whose d ln m/d ln V was 1 or more, another meta-GGA found no magnetic order in half, and typically differed by a factor of two in the rest."}, "notes": ["The remaining notes are on the crystal's structure and ground state.", "r²SCAN puts the magnetic metals Cr, Fe and Co too low in energy beside many of their compounds, so one that has been made can seem unstable, most of all where that element is among its competing phases.", "r²SCAN can give a metal moments that are too large, or that the real one lacks, and can choose the wrong order."], "structure": {"cell": {"a": 4.635, "b": 6.623, "c": 6.627}, "sites": [["Mo", "4b", 0.25, 0.1257, 0], ["Cr", "4a", 0, 0, 0.3732], ["Cr", "4b", 0.25, 0.3722, 0.2474], ["Si", "4b", 0.25, 0.2413, 0.624]], "relaxed_in": "r²SCAN", "starting_structure": "a calculated one from the Open Quantum Materials Database"}, "values": {"log_moment_slope_with_log_volume": 4.29, "hydrostatic_bulk_modulus_GPa": 202}, "ground_state": {"method": "r²SCAN", "program": "dft", "energy_above_hull_meV_per_atom": 64, "magnetic_order": "antiferromagnetic"}, "notes_on_the_results": {"notes": ["With 2% less and more volume (steps of 0.02 in ln V), and the shape and atoms relaxed, in the same magnetic order, the pressure changes by +4.18 and −3.89 GPa, which is a bulk modulus of 202 GPa. Each 1% of volume changes a by 0.32%, b by 0.34% and c by 0.34%.", "The integral of the spin density's size, which is 0.64 μB per atom, changes by −9.20% when squeezed and by +7.95% when stretched, so d ln m/d ln V is 4.29."]}, "run_times": {"this_property": ["r²SCAN relaxation in a fixed cell, 6 runs (16 atoms, 432 k-points, spin-polarised): from 68 s to 4.7 min (both of those: 4 steps) on 16 vCPUs, summing to 14 min."]}}